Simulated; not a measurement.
{"formula": "BaSrCa2Se4", "space_group": "P2/m", "property": "band gap under pressure", "method": {"name": "r²SCAN+rVV10, from cells of slightly less and more volume with the shape and atoms relaxed, at 0 K", "program": "dft", "known_error": "In our tests of r²SCAN on nine mostly stiff crystals without moments, the gap's dE/d ln V was on average 1.0 eV from the measured one and its dE/dP 7 meV per GPa, though a soft crystal's error per GPa can be many times that."}, "notes": ["The remaining notes are on the crystal's structure and ground state.", "The gap in r²SCAN+rVV10 is typically 20 to 30% too narrow, by our tests."], "structure": {"cell": {"a": 7.554, "b": 4.358, "c": 7.575, "beta": 109.39}, "sites": [["Ba", "1a", 0, 0, 0], ["Sr", "1e", 0.5, 0.5, 0], ["Ca", "1f", 0, 0.5, 0.5], ["Ca", "1g", 0.5, 0, 0.5], ["Se", "2m", 0.2505, 0, 0.7324], ["Se", "2n", 0.264, 0.5, 0.2727]], "relaxed_in": "r²SCAN+rVV10", "starting_structure": "a calculated one from the Alexandria database"}, "values": {"gap_slope_with_pressure_meV_per_GPa": -47.0, "gap_slope_with_log_volume_eV": 2.26, "least_direct_gap_slope_with_log_volume_eV": 2.23, "hydrostatic_bulk_modulus_GPa": 48.0}, "ground_state": {"method": "r²SCAN+rVV10", "program": "dft", "energy_above_hull_meV_per_atom": 34, "band_gap_eV": 2.32, "magnetic_order": "none"}, "notes_on_the_results": {"notes": ["With 2% less and more volume (steps of 0.02 in ln V), and the shape and atoms relaxed, the pressure changes by +1.00 and −0.92 GPa, which is a bulk modulus of 48.0 GPa. Each 1% of volume changes a by 0.34%, b by 0.35% and c by 0.32%, and the angles too.", "The r²SCAN+rVV10 gap changes by −46 meV when squeezed and by +44 meV when stretched, so dE/d ln V is 2.26 eV and dE/dP is −47.0 meV per GPa.", "The least direct gap changes by −46 meV when squeezed and by +43 meV when stretched, so its dE/d ln V is 2.23 eV and its dE/dP is −46.5 meV per GPa."]}, "run_times": {"this_property": ["r²SCAN+rVV10 relaxation in a fixed cell, 7 runs (8 atoms, 168 k-points): from 9 s to 14 s (both of those: 3 steps) on 16 vCPUs (AMD EPYC), summing to 85 s.", "r²SCAN+rVV10 single point with band energies, 3 runs (8 atoms, 48 k-points, bands at 46 k-points): 15 to 16 s each on 4 vCPUs (AMD EPYC), summing to 47 s.", "Together these used 26 vCPU-minutes."]}}